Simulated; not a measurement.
{"formula": "CaCuSbTe3", "space_group": "P2_1/m", "property": "Bader charges", "method": {"name": "r²SCAN+rVV10, with Bader's analysis of the density", "program": "our DFT code", "known_error": "In our tests on over 100 crystals, our DFT code's and VASP's mean charges of an element differed by 0.01 e in the median, and by about 0.3 e at most, in perchlorates, where our DFT code's match a calculation with all the electrons."}, "notes": ["Sites are numbered by element in the order of the structure's list, and are given only where an element's atoms differ by 0.05 e or more.", "A Bader charge is not an oxidation state: in a salt it's usually smaller, and in an alloy it also counts how the atoms share the space.", "Our own script averages the atoms' charges, and gives any maximum of the density on a bond between two like atoms of a non-metal or metalloid to those atoms.", "The values leave out spin–orbit coupling.", "The remaining notes are on the crystal's structure and ground state.", "r²SCAN+rVV10 puts Cu's and Ag's filled d levels too high, so such a compound's gap is typically 0.6 to 1.1 eV too narrow, and can close.", "With spin–orbit coupling a gap in r²SCAN+rVV10 is usually too narrow, so it needn't be nearer the real one than the gap without."], "values": {"mean_charges_e": {"Ca": 1.46, "Cu": 0.11, "Sb": 0.73, "Te": -0.77}, "charges_of_unlike_sites_e": {"Te1": -0.84, "Te2": -0.73, "Te3": -0.73}, "mean_basin_volumes_Å3": {"Ca": 15.2, "Cu": 15.2, "Sb": 24.0, "Te": 39.8}}, "structure": {"cell": {"a": 8.923, "b": 4.24, "c": 9.365, "beta": 101.36}, "sites": [["Ca", "2e", 0.1675, 0.25, 0.2549], ["Cu", "2e", 0.0651, 0.25, 0.5672], ["Sb", "2e", 0.6629, 0.25, 0.1514], ["Te", "2e", 0.1024, 0.25, 0.8707], ["Te", "2e", 0.5799, 0.25, 0.8247], ["Te", "2e", 0.7686, 0.25, 0.4845]], "relaxed_in": "r²SCAN+rVV10", "starting_structure": "a calculated one from the Alexandria database"}, "ground_state": {"method": "r²SCAN+rVV10", "program": "our DFT code", "energy_above_hull_meV_per_atom": 82, "magnetic_order": "none"}, "run_times": {"this_property": ["Our DFT code, r²SCAN+rVV10 single point with Bader charges (12 atoms, 120 k-points): 18 s on 16 vCPUs (AMD EPYC)."]}}